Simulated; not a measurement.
{"step": "Al(CH3)3Cl* → Al(CH3)3* + Cl*", "face": "RuAl(110)", "about": "Part of a network of reactions for the thermal atomic layer deposition of RuAl on itself. The slab was cut from the crystal at rev-vdW-DF2's lattice (a = 2.993 Å), and is 6.3 Å thick, with its lowest 50% of atoms held and Al and Ru outermost. In rev-vdW-DF2 its surface energy is 42% above that of the lowest face that was tried, (100), at chemical potentials midway between those of the film's equilibria with its two neighbouring solids. In rev-vdW-DF2's tests of this slab with Cl, CO and an adatom, a finer k-mesh than the energies' moved an energy of adsorption by up to 0.007 eV (0.4%), a wider cell (where the site was the same) by 0.01 eV (0.6%), and more held layers by 0.05 eV (2.7%), where the percentages are of those energies' mean size. The clean slab has no moment in rev-vdW-DF2, but r²SCAN+rVV10 has a magnetic state that is 1 meV an atom lower, which isn't used.", "method": "Plane-wave PAW DFT in our DFT code. rev-vdW-DF2 made the structures and vibrations, from starts that learned potentials proposed, and r²SCAN+rVV10, optB88-vdW and RPBE are single points on those structures. optB88-vdW is close kin to rev-vdW-DF2, so their agreement shows little, and RPBE has no dispersion, so it binds large fragments too weakly. A star marks what is adsorbed. Each fragment is alone in its cell on a clean face, where a film that grows is crowded and rough. Energies are electronic, with no zero-point energy unless they say so. The slab is Al32Ru32, with its lowest 32 atoms held, in a cell of 1.01 nm² by 25 Å, with a dipole correction. Its k-mesh is 2×2 shifted for structures and 3×3 for energies, which are extrapolated from a Gaussian smearing of 0.2 eV. Each energy had a search for lower electronic states. rev-vdW-DF2's also tested for a magnet, and the other methods have spin only where it found one. Wavenumbers are with the slab held still, so by the reduced mass the stretch of a bond to one of its atoms is too low, by up to about half where that atom is much the lighter. Reactants and products are each at their lowest found, and apart, from runs that aren't among those timed here. For a metal complex that any cycle doses, a whole silane, H2, O2, O3 and N2O, that is only among the forms in which it lands from the gas. Atoms count as bonded within 1.22 times the sum of their covalent radii plus 0.1 Å, and hollows of different stacking aren't told apart.", "search": "The learned potential PET-MAD began 18 scans and 40 guesses with the bonds half made, and refined the lowest, which it also tried at 24 other places. Another learned potential climbed from 32 copies of the lowest tops. DFT tried 1 of the lowest paths, and a lower one may exist. Moves between sites and conformers are taken to be faster than the step. One calculator jumped between all these structures, which is the likely cause of any warning on its trajectory's energy.", "known_errors": ["Against 15 barriers of small molecules on Ru, Rh, Ir and NiAl, derived from measurements (three are those of functionals that match molecular beams, one of them RPBE), the mean absolute error was 0.41 eV (46% of the mean size) in rev-vdW-DF2, 0.50 (55%) in r²SCAN+rVV10, 0.35 (39%) in optB88-vdW and 0.16 (18%) in RPBE. On average rev-vdW-DF2 put the 7 from the gas 0.56 eV (77%) too low, the 5 splittings on the surface 0.29 eV (31%) too low and the 3 recombinations 0.28 eV (22%) too high. In rev-vdW-DF2, 29 differences between them of over 0.2 eV (0.87 on average) were 58% off, and 86% had the right sign. So rev-vdW-DF2 missed our pass mark (0.2 eV and 25%, with differences under 50% off and 85% right in sign). RPBE met it. Trends between faces are barely tested. No measured case had a halogen, a precursor or a large ligand, or was on Mo or a silicide.", "In all 26 whole reactions that were checked against tabulated enthalpies (of metal halides, carbonyls and RuO₄), all four methods put the way from the gaseous precursor to the film too far uphill, by a mean 1.6 to 1.9 eV a molecule (47% to 57% of the mean size). Their spread doesn't show this error, and how it's shared among the steps is unknown.", "A random 162 steps were searched again on PET-MAD alone, about three times as hard and from another seed. In rev-vdW-DF2 its top was over 0.1 eV lower (about 14% of a typical barrier) in 24, and that much higher in 11. Only 10 of the lower ones were converged saddles that lead to the products, and those were at most 0.5 eV lower.", "As a test of the program alone, VASP made r²SCAN+rVV10 single points on the same structures for 1099 steps of smaller fragments without spin. Its barriers differed from our DFT code's by a mean 0.004 eV (0.6% of their mean size), and by at most 0.03."], "outcome": "On the lowest proposed path DFT found no saddle, and its start relaxed straight to the products. The top is no stationary point: DFT relaxed it with its reacting coordinates held where PET-MAD's path was highest, and with springs on any other bond within the adsorbate that was about to part.", "reaction_energy_eV": {"rev-vdW-DF2": -0.92, "r²SCAN+rVV10": -1.05, "optB88-vdW": -0.77, "RPBE": -0.78, "range": "0.28 eV, 32% of their mean size (0.28 eV without RPBE)", "signs": "agree"}, "in_rev-vdW-DF2": {"apart": {"Al(CH3)3Cl*": "H to 1 Ru (×2); Cl to 1 Al and 2 Ru", "Al(CH3)3*": "Al to 1 Al and 2 Ru; C to 1 Ru (×2)", "Cl*": "Cl to 1 Al and 2 Ru"}, "along_the_path": {"top": {"eV_against_the_top_on_the_structures_mesh": 0.0, "parting_Al1–Cl14_Å": 3.39, "bonded": "Al to 1 Al and 1 Ru; C to 2 Ru; H to 1 Ru; Cl to 1 Al and 1 Ru"}, "after": {"eV_against_the_top_on_the_structures_mesh": -0.53, "parting_Al1–Cl14_Å": 4.62, "bonded": "Al to 2 Al and 2 Ru; C to 2 Ru; H to 1 Ru; Cl to 1 Al and 2 Ru"}}, "at_the_top": {"bonds_to_the_slab_Å": {"Al1–Ru(s)": [2.51], "Al1–Al(s)": [2.92], "C2–Ru(s)": [2.23, 2.47], "H5–Ru(s)": [1.88], "Cl14–Al(s)": [2.39], "Cl14–Ru(s)": [2.5]}, "own_bonds_Å": {"Al1–C2": 2.42, "C2–H5": 1.18, "Al1–C6": 1.98, "Al1–C10": 2.0}, "bader_charge_e": -0.48, "bader_charges_e": {"Al1": 2.1, "C2": -0.44, "C6": -0.71, "C10": -0.69, "Cl14": -0.69}, "work_function_eV": {"clean": 4.91, "with_it": 4.84}, "d_band_centre_of_the_bonded_atoms_when_clean_eV": -0.83, "largest_move_of_a_slab_atom_Å": 0.2, "wavenumbers_cm-1": "24i 40 55 78 100 110 120 129 144 159 169 217 234 256 309 381 540 582 595 632 655 690 697 849 1165 1178 1263 1350 1373 1386 1388 1392 1486 2108 2856 2863 2909 2945 2954 2975 2989 2997", "structure_Å": "Al1 0.00 0.00 2.39; C2 -0.53 -2.32 1.95; H3 0.35 -2.74 2.46; H4 -1.15 -1.84 2.74; H5 -1.20 -3.29 1.88; C6 1.64 -0.02 3.49; H7 2.20 -0.97 3.39; H8 1.42 0.15 4.56; H9 2.32 0.78 3.16; C10 -1.70 0.62 3.24; H11 -2.29 -0.22 3.66; H12 -2.37 1.15 2.54; H13 -1.49 1.31 4.08; Cl14 -0.27 3.36 2.01; Al(s) -0.83 1.32 -0.08; Ru(s) -0.03 -1.12 0.14; Ru(s) -1.64 -3.45 0.05; Al(s) 0.97 3.80 0.02; Ru(s) -1.69 3.83 0.01"}}, "notes": ["Past the top further bonds part, to give Al(CH3)2* + CH3* + Cl*, so the path doesn't end at the equation's products, and any backward rate follows only from detailed balance.", "In rev-vdW-DF2, r²SCAN+rVV10, optB88-vdW, RPBE the top lies below the reactants or the products, so the barrier is at least the rise to the higher of those."], "run_times": ["a search for a fragment's poses with the learned potential PET-MAD (78 atoms): 611 s on 16 vCPUs (Intel Xeon).", "a search for a step's saddles with the learned potential PET-MAD (78 atoms): 553 s on 16 vCPUs (AMD EPYC).", "rev-vdW-DF2 search for a saddle and its ends in our DFT code, with the learned potential PET-MAD choosing the steps (78 atoms): 463 s on 16 vCPUs (AMD EPYC).", "rev-vdW-DF2 relaxation of a slab in our DFT code (64 atoms): 22 s on 16 vCPUs (AMD EPYC).", "rev-vdW-DF2 single point on a slab in our DFT code, with a search for lower electronic states, 3 runs (64 to 78 atoms): 15 to 615 s each on 16 vCPUs (AMD EPYC, Intel Xeon).", "r²SCAN+rVV10 single point on a slab in our DFT code, with a search for lower electronic states, 2 runs (64 to 78 atoms): 184 to 202 s each on 16 vCPUs (Intel Xeon).", "optB88-vdW single point on a slab in our DFT code, with a search for lower electronic states, 2 runs (64 to 78 atoms): 29 to 37 s each on 16 vCPUs (AMD EPYC).", "RPBE single point on a slab in our DFT code, with a search for lower electronic states, 2 runs (64 to 78 atoms): 24 to 46 s each on 16 vCPUs (AMD EPYC, Intel Xeon).", "searches for saddles and their ends with a learned potential, and not DFT (78 atoms): 27 s on one shared H100.", "rev-vdW-DF2 force constants of an adsorbate by finite differences in our DFT code, 3 runs (78 atoms): 333 to 705 s each on 16 vCPUs (AMD EPYC, Intel Xeon)."]}